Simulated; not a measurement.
{"formula": "InSn2S3", "space_group": "Immm", "property": "Bader charges", "method": {"name": "r²SCAN, with Bader's analysis of the density", "program": "our DFT code", "known_error": "In our tests on over 100 crystals, our DFT code's and VASP's mean charges of an element differed by 0.01 e in the median, and by about 0.3 e at most, in perchlorates, where our DFT code's match a calculation with all the electrons."}, "notes": ["A Bader charge is not an oxidation state: in a salt it's usually smaller, and in an alloy it also counts how the atoms share the space.", "Our own script averages the atoms' charges, and gives any maximum of the density on a bond between two like atoms of a non-metal or metalloid to those atoms.", "Electrons between the atoms, as in an electride, count as an atom's unless the density has a maximum there.", "The values leave out spin–orbit coupling."], "structure": {"cell": {"a": 4.064, "b": 5.731, "c": 12.289}, "sites": [["In", "2a", 0, 0, 0], ["Sn", "4i", 0, 0, 0.3322], ["S", "2d", 0.5, 0, 0.5], ["S", "4j", 0.5, 0, 0.164]], "relaxed_in": "r²SCAN", "starting_structure": "a calculated one from the Alexandria database"}, "values": {"mean_charges_e": {"In": 0.99, "Sn": 1.07, "S": -1.04}, "mean_basin_volumes_Å3": {"In": 20.4, "Sn": 21.9, "S": 26.3}}, "ground_state": {"method": "r²SCAN", "program": "our DFT code", "energy_above_hull_meV_per_atom": 146, "magnetic_order": "none"}, "run_times": {"this_property": ["Our DFT code, r²SCAN single point with Bader charges (6 atoms, 576 k-points): 15 s on 4 vCPUs (AMD EPYC)."]}}